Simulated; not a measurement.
{"formula": "Ca5MgCu2", "space_group": "Immm", "property": "orbital make-up of the electronic states", "method": {"name": "r²SCAN, with Löwdin's projections of the states", "program": "our DFT code", "known_error": "In our tests on 61 crystals, our DFT code and VASP agreed within 0.05 eV on a centre and 1 point on a share nine times in ten, but another choice of orbitals often changes a share by 10 to 60% of itself, and typically moves a centre by 0.1 eV, or by 0.3 for an early metal's d and 0.7 for a metal's p."}, "notes": ["Our DFT code projects the states on free atoms' orbitals, made orthogonal by Löwdin's method, and our own script averages over energy, so counts and shares are approximate.", "A shell's centre is the mean energy of the middle 80% of its filled states, over all its element's atoms, and its marks are the means around their 10% and 90% points. Its count includes its share of the bonds, so a formally empty shell has one too.", "Energies are from the Fermi level, and states are counted down to −12 eV. A shell may have gaps between its marks, so its centre is a mean and needn't be a level. Weight in a distant band can pull a mark far out, and the centre too.", "Densities of states are of both spins, and are converged to about 5%, except beside narrow peaks and in dips. Those at the Fermi level are averaged over about 0.1 eV, so beside a steep edge they take in its tail.", "The empty d shell of Ca is projected on for the shares, and not for the counts.", "The d shell of Ca is wide enough to take in part of the neighbours' states, so its weight at the Fermi level can be too high."], "caution": "Some of these results are doubtful; see the notes after them.", "values": {"filled_shells": {"Cu 3d": {"electrons_per_atom": 9.9, "centre_eV": -3.07, "lower_mark_eV": -3.2, "upper_mark_eV": -2.9}}, "states_at_the_fermi_level_per_eV_per_atom": 0.65, "mean_states_per_eV_per_atom_in_ranges_from_the_fermi_level": {"−1.5 to 0 eV": 0.54, "−0.3 to 0 eV": 0.6, "0 to 0.3 eV": 0.73, "0 to 1.5 eV": 0.99}, "shares_at_the_fermi_level_percent": {"Ca 3d": 53, "Cu 3d": 2, "the rest": 45}, "states_at_the_fermi_level_per_eV_per_atom_of_its_element": {"Ca 3d": 0.55, "Cu 3d": 0.041}}, "structure": {"cell": {"a": 4.122, "b": 7.641, "c": 15.788}, "sites": [["Ca", "2a", 0, 0, 0], ["Ca", "8l", 0, 0.2374, 0.3484], ["Mg", "2d", 0.5, 0, 0.5], ["Cu", "4i", 0, 0, 0.192]], "relaxed_in": "r²SCAN", "starting_structure": "a calculated one from the Alexandria database"}, "ground_state": {"method": "r²SCAN", "program": "our DFT code", "energy_above_hull_meV_per_atom": 112, "magnetic_order": "none"}, "notes_on_the_results": {"notes": ["Within 1.5 eV of the Fermi level the density of states, per eV and atom and averaged over about 0.1 eV, is highest (1.46) at +0.85 eV. Within 1.5 eV of the Fermi level it is lowest (0.35) at −0.85 eV.", "The rest of the states lies in shells that aren't named, such as most elements' outer s, or in no orbital, as between the atoms. At the Fermi level it is so large that the named shells are a poor description. Most metals' empty p shells aren't projected on, so their neighbours' counts and shares take in part of that weight."]}, "run_times": {"this_property": ["Our DFT code, r²SCAN single point with density of states, 2 runs (8 atoms, 9×9×9 k-mesh, 17×17×17 k-mesh for the density of states): 61 to 63 s each on 16 vCPUs (AMD EPYC).", "Of these, the runs added for the analysis of the shells (methods run: r²SCAN) used 16 vCPU-minutes.", "Of these, the runs added for the analysis of the Fermi level (methods run: r²SCAN) used 17 vCPU-minutes.", "A calculation may also rest on runs that weren't added for it."]}}